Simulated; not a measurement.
{"formula": "Ga2TeS2", "space_group": "Cc", "property": "relaxed structure and formation energy", "method": {"name": "r²SCAN+rVV10", "program": "dft"}, "notes": ["A learned potential took the relaxation's first steps, and DFT finished it. No distortion of lower symmetry was looked for, except any that an order of spins or orbitals brings, so the crystal may be unstable against one.", "The values with spin–orbit coupling rest on a further run, with no atom moved. All the others leave it out.", "The hull is built from a list of measured and predicted phases of these elements, in the same method. Most of those were relaxed by a learned potential and then loosely by DFT, which in a few left the potential's cell as it was.", "A label such as Ga1 counts that element's sites, in the structure's order.", "The formation energy is relative to α-Ga, trigonal Te and orthorhombic S₈.", "The gap in r²SCAN+rVV10 is typically 20 to 30% too narrow, by our tests."], "structure": {"cell": {"a": 11.48, "b": 6.941, "c": 7.448, "beta": 121.27}, "sites": [["Ga", "4a", 0, 0.0511, 0], ["Ga", "4a", 0.1688, 0.3859, 0.5122], ["Te", "4a", 0.0128, 0.4145, 0.1061], ["S", "4a", 0.2002, 0.095, 0.6541], ["S", "4a", 0.3659, 0.4336, 0.1321]], "relaxed_in": "r²SCAN+rVV10", "before_relaxation": {"source": "a calculated one from the Open Quantum Materials Database", "space_group": "Cc", "cell": {"a": 11.603, "b": 6.971, "c": 7.535, "beta": 121.13}, "sites": [["Ga", "4a", 0, 0.0532, 0], ["Ga", "4a", 0.1697, 0.3852, 0.5112], ["Te", "4a", 0.012, 0.4194, 0.106], ["S", "4a", 0.201, 0.0885, 0.6423], ["S", "4a", 0.3662, 0.4323, 0.1317]]}}, "values": {"formation_energy_eV_per_atom": -0.636, "energy_above_hull_meV_per_atom": 53, "cohesive_energy_eV_per_atom": 3.58, "band_gap_eV": 2.17, "gap_is_direct": true, "least_direct_gap_eV": 2.17, "density_g_per_cm3": 4.34, "volume_Å3_per_atom": 25.36, "magnetic_order": "none", "formation_energy_with_spin_orbit_eV_per_atom": -0.633, "band_gap_with_spin_orbit_eV": 2.12, "least_direct_gap_with_spin_orbit_eV": 2.12, "dimensions_of_bonding": 3, "is_polar": true, "nearest_neighbours_Å": {"Ga–S": 2.21, "Ga–Te": 2.6}, "neighbours": {"Ga1": "3 S (1 at 2.21, 1 at 2.35 and 1 at 2.36 Å) and 1 Te at 2.62 Å [GaS₃Te tetrahedron, angles 99 to 120°]", "Ga2": "2 S at 2.22 and 2.32 Å (115° apart) and 2 Te at 2.60 and 2.63 Å [GaS₂Te₂ tetrahedron, angles 97 to 118°]", "Te": "3 Ga (1 at 2.60, 1 at 2.62 and 1 at 2.63 Å)", "S1": "2 Ga at 2.21 and 2.22 Å (108° apart)", "S2": "3 Ga (1 at 2.32, 1 at 2.35 and 1 at 2.36 Å)"}, "shortest_distances_of_other_pairs_Å": {"Ga–Ga": 3.58}, "lowest_mixture_of_other_formulas": [{"formula": "Ga2S3", "space_group": "Cc", "share_of_atoms": 0.667, "formation_energy_eV_per_atom": -0.816, "structure_is_from": "the Materials Project"}, {"formula": "Ga2Te3", "space_group": "Cc", "share_of_atoms": 0.333, "formation_energy_eV_per_atom": -0.382, "structure_is_from": "the Materials Project"}], "energy_above_that_mixture_meV_per_atom": 35}, "notes_on_the_results": {"notes": ["Through its 1 Te and 3 S, Ga1 shares corners with 7 Ga (Ga–S/Te–Ga 100 to 112°). Through its 2 Te and 2 S, Ga2 shares corners with 7 Ga (Ga–S/Te–Ga 100 to 112°).", "The crystal lies 53 meV per atom above another structure of this formula, one from the Materials Project in space group I4_1md. That structure has a formation energy of −0.690 eV per atom and 25.4 Å³ per atom, and is listed with 10 atoms in its primitive cell. On its own mesh of k-points, that structure's gap is 2.5 eV in r²SCAN+rVV10. The Materials Project or the COD lists a sample in that space group.", "No moments survive from a start with parallel spins.", "The band gap is direct, at Γ."], "on_the_method": {"known_error": "On compounds with a large volume per atom in our tests, it missed measured formation enthalpies by 0.06 eV per atom and volumes by 1.7% on average. Its competing phases and elements may have used any of our builds. Put on one zero, their energies agreed within 0.13 meV per atom in nine of ten, but about one magnetic run in fifty ended in another state."}}, "run_times": {"relaxation_and_ground_state": ["The learned potential PET-MAD, first guess at the structure, which DFT may not use (10 atoms): 15 s on 4 vCPUs (AMD EPYC).", "r²SCAN+rVV10 single point, 3 runs (10 atoms): from 8 s (24 k-points) to 23 s (144 k-points) on 4 vCPUs (AMD EPYC), summing to 50 s.", "r²SCAN+rVV10 relaxation (10 atoms, 36 k-points, 7 steps): 11 s on 16 vCPUs (AMD EPYC).", "r²SCAN+rVV10 single point with band energies (10 atoms, 36 k-points, bands at 68 k-points): 10 s on 16 vCPUs (AMD EPYC).", "r²SCAN+rVV10 single point with band energies (10 atoms, 36 k-points, bands at 5 k-points): 12 s on 4 vCPUs (AMD EPYC).", "r²SCAN+rVV10+SOC single point with band energies (10 atoms, 24 k-points, bands at 11 k-points): 10 s on 16 vCPUs (AMD EPYC).", "Together these used 13 vCPU-minutes."]}}